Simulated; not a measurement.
{"reaction": "[NbBr5]2 → 2 NbBr5", "what": "Splitting the dimer of niobium pentabromide, in the gas", "about": "Each species is calculated as one uncharged molecule in vacuum, in its lowest form found, whatever its form in a real solid, liquid or vapour. Molecules are chosen to fill series, and some have never been made.", "series": ["Splitting the dimer of MBr5, in the gas", "Splitting the dimer of NbZ5, in the gas"], "method": {"program": "The DFT code, in Gaussian basis sets, with all electrons and scalar relativity (X2C).", "structures": "Shapes, conformers and spins were searched with the learned potential OrbMol-v2. The lowest few of each spin were then relaxed in PBE0-D3(BJ), which also gave the harmonic vibrations. That used x2c-TZVPPall on C and H, and the energies' basis on other atoms.", "energies": "Single points on those structures, each with a search for lower electronic states, in x2c-TZVPPall (quadruple zeta from K on) with added diffuse functions, and with no counterpoise correction. Open shells are unrestricted, and so is a singlet where that lowers it. Each species has the spin that is lowest in ωB97M-V, which is the main method. ωB97M(2) is a double hybrid.", "thermal_terms": "An ideal gas at 1 bar, of rigid rotors with PBE0-D3(BJ)'s unscaled harmonic vibrations. The entropy of modes under about 100 cm⁻¹ is damped by Grimme's formula. Only one conformer counts, so entropies and free energies of floppy molecules are rough. All the methods share these terms, and the spin–orbit shift.", "charges_and_bond_orders": "Intrinsic charges and spin populations come from the DFT code's own form of intrinsic atomic orbitals, and bond orders are Wiberg–Mayer indices in similar orbitals.", "spin_orbit_coupling": "Its shift is that of self-consistent two-component PBE0, in a triple-zeta basis with spin–orbit core potentials on heavy atoms. A light degenerate radical has its first-order lowering instead, and a free F, Cl or Br atom has its hydride's shift plus that lowering (an atom's from the DFT code's built-in PBE atom)."}, "check_against_measurements": "This reaction counts as unchecked, as the check had too few cases like it. On 20 measured enthalpies of splitting dimers (halides of Li, Na, K, Al, Ga, In, Sn and Fe, and Al2Me6), ωB97M-V is off by a mean of 5 kJ/mol (3.1%), and passes the marks that were set beforehand.", "check_of_the_search": "Of 139 random reactions that were searched again, with 2.5 times the effort and other random starts, 0 of 263 species and 2 of 32 saddles came out over 4 kJ/mol lower. The largest fall in a barrier was 41 kJ/mol (13%). The reaction enthalpies moved by a mean of 0.1 kJ/mol (0.04%). That leaves out 1 whose repeat hadn't ended.", "products_less_reactants": {"enthalpy_at_298_K_kJ_per_mol": {"ωB97M-V": 53.7, "PBE0-D3(BJ)": 55.1, "r²SCAN-D4": 38.0, "ωB97M(2)": 70.4}, "agreement": "The 4 values agree on its sign. They span 32 kJ/mol, or 60% of ωB97M-V's.", "its_parts_kJ_per_mol": {"ωB97M-V electronic energy": 59.2, "spin–orbit shift": -0.8, "PBE0-D3(BJ) zero-point energy": -1.7, "heating to 298 K": -3.0}, "PBE0-D3(BJ)_entropy_at_298_K_J_per_mol_K": 194, "ωB97M-V_Gibbs_energy_at_1_bar_kJ_per_mol": {"298 K": -4, "500 K": -47, "700 K": -90}, "D3(BJ)_dispersion's_part_of_PBE0's_value_kJ_per_mol": 46.7}, "ceilings_on_the_rate": {"method": "A rough ceiling, as no path was searched: the equilibrium constant, times the rate at which the two products would rejoin if every collision of hard spheres 5 Å across did so, and at most kT/h. A barrier to rejoining, a change of spin or the need to line up makes the real rate lower, perhaps by powers of ten. It's the forward rate alone, in the high-pressure limit, so a small molecule at a reactor's pressure can be far slower, and a surface far faster. The rates aren't checked against measurements, and an error of 10 kJ/mol changes one 8-fold at 300 °C. The methods share their entropies, whose error can be tenfold too, and isn't in the spread.", "200 °C": {"log10_of_the_rate_per_s": {"ωB97M-V": 13.0, "PBE0-D3(BJ)": 13.0, "r²SCAN-D4": 13.0, "ωB97M(2)": 11.8}, "spread_across_methods_in_powers_of_ten": 1.2, "at the cap that kT/h sets": ["ωB97M-V", "PBE0-D3(BJ)", "r²SCAN-D4"]}, "300 °C": "In every method it's at the cap that kT/h sets, 10^13.1 per s, so the energies don't limit it.", "400 °C": "In every method it's at the cap that kT/h sets, 10^13.1 per s, so the energies don't limit it."}, "species": [{"species": "[NbBr5]2", "name": "niobium pentabromide dimer", "formula": "Br10Nb2", "spin": "singlet", "starts_relaxed": {"by the learned potential": 40, "by DFT, until clearly higher": 1}, "in_PBE0-D3(BJ)": {"bonds_to_the_centre": [{"ligand": "Br", "count": 2, "binds": "bridging", "distances_Å": {"Nb–Br": [2.715, 2.715]}, "sum_of_those_bonds'_orders": 0.93, "ligand's_intrinsic_charge_e": -0.28}, {"ligand": "Br", "count": 4, "distances_Å": {"Nb–Br": 2.412}, "bond_order": 1.13, "relaxed_force_constant_N_per_m": 199, "ligand's_intrinsic_charge_e": -0.16}, {"ligand": "Br", "count": 4, "distances_Å": {"Nb–Br": 2.457}, "bond_order": 1.01, "relaxed_force_constant_N_per_m": 170, "ligand's_intrinsic_charge_e": -0.23}], "angles_degrees": {"Br–Nb–Br": [79, 85, 89, 94, 103, 168]}, "distance_between_the_centres_Å": 4.191, "bond_order_between_the_centres": 0.0, "centre's_charge_e": {"intrinsic": 1.05, "Bader": 2.19}, "dipole_moment_D": 0.0, "highest_filled_level_eV": -8.06, "orbital_gap_eV": 3.56, "zero_point_energy_kJ_per_mol": 25.4, "entropy_at_298_K_J_per_mol_K": 691, "strongest_harmonic_infrared_bands_[cm⁻¹,km/mol]": [[103, 9], [162, 36], [227, 16], [274, 244], [310, 395]], "atoms_Å": "Nb 0.000 0.000 0.000; Br 1.077 1.427 -2.043; Br -2.191 0.667 -0.757; Br 0.331 2.035 1.336; Br -0.465 -1.375 1.926; Br 0.119 -1.915 -1.535; Nb 3.727 0.994 -1.641; Br 2.650 -0.434 0.402; Br 5.917 0.326 -0.884; Br 3.396 -1.041 -2.977; Br 4.191 2.369 -3.567; Br 3.607 2.908 -0.106"}}, {"species": "NbBr5", "name": "niobium pentabromide", "formula": "Br5Nb", "spin": "singlet", "starts_relaxed": {"by the learned potential": 16, "by DFT, until clearly higher": 3}, "in_PBE0-D3(BJ)": {"bonds_to_the_centre": [{"ligand": "Br", "count": 3, "distances_Å": {"Nb–Br": 2.417}, "bond_order": 1.09, "relaxed_force_constant_N_per_m": 175, "ligand's_intrinsic_charge_e": -0.19}, {"ligand": "Br", "count": 2, "distances_Å": {"Nb–Br": 2.469}, "bond_order": 0.98, "relaxed_force_constant_N_per_m": 170, "ligand's_intrinsic_charge_e": -0.26}], "angles_degrees": {"Br–Nb–Br": [90, 120, 180]}, "centre's_charge_e": {"intrinsic": 1.08, "Bader": 2.16}, "dipole_moment_D": 0.01, "highest_filled_level_eV": -8.23, "orbital_gap_eV": 3.97, "zero_point_energy_kJ_per_mol": 11.9, "entropy_at_298_K_J_per_mol_K": 443, "strongest_harmonic_infrared_bands_[cm⁻¹,km/mol]": [[100, 2], [120, 1], [297, 168], [318, 166]], "atoms_Å": "Nb 0.000 0.000 0.000; Br -0.764 1.151 -1.984; Br -0.033 2.130 1.247; Br -1.604 -0.932 1.549; Br 2.368 -0.218 0.436; Br 0.034 -2.129 -1.248"}}], "notes_on_the_results": {"remarks": ["The dimer is bridged by 2 Br."]}, "run_times": ["search over shapes, conformers and spins, with the learned potential OrbMol-v2, 2 runs (6 to 12 atoms): 28 to 80 s each on 4 vCPUs (AMD EPYC).", "PBE0-D3(BJ) relaxations and vibrations, in the DFT code (12 atoms): 1,103 s on 16 vCPUs (AMD EPYC).", "single points in four functionals, with PBE0's charges and bond orders, in the DFT code (12 atoms): 393 s on 16 vCPUs (AMD EPYC).", "PBE0-D3(BJ) relaxations and vibrations, in the DFT code (6 atoms): 1,033 s on 8 vCPUs (AMD EPYC).", "single points in four functionals, with PBE0's charges and bond orders, in the DFT code (6 atoms): 253 s on 8 vCPUs (AMD EPYC).", "PBE0 single points without and with spin–orbit coupling, in the DFT code (12 atoms): 43 s on 16 vCPUs (AMD EPYC).", "PBE0 single points without and with spin–orbit coupling, in the DFT code (6 atoms): 51 s on 4 vCPUs (AMD EPYC)."]}